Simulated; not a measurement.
{"formula": "CePt3Si", "space_group": "P4mm", "property": "plasma frequency and Fermi velocity", "method": {"name": "r²SCAN", "program": "The DFT code and BoltzTraP2 26.3.1", "known_error": "In our tests on 28 metals, its plasma frequencies missed the measured ones by 13% in the median and were mostly too high, most of all in the magnets Fe and FeSn, at 1.7 and 2.6 times the measured."}, "notes": ["BoltzTraP2 interpolated the bands from 972 irreducible k-points. The sums over the Fermi surface are at 300 K, without spin–orbit coupling. The plasma frequency is Drude's, unscreened. All electrons are taken to have one mean free path λ, which isn't calculated. Correlations that make electrons heavier are left out.", "These are the figures of the magnetic order that is given, and can change much with that order.", "Where Ce's 4f states lie at the Fermi level, their correlation can make the real velocity and plasma frequency far lower.", "The remaining notes are on the crystal's structure and ground state.", "r²SCAN leaves the 4f electron of trivalent Ce at the Fermi level, which can make an insulator a metal. A partly filled 4f shell has several states in r²SCAN, and a calculation can end in one that is up to 0.1 eV per atom above the lowest.", "r²SCAN can give a metal moments that are too large, or that the real one lacks, and can choose the wrong order."], "caution": "The crystal's structure or ground state is in some doubt; see the notes after the results.", "values": {"plasma_frequency_eV": 3.16, "rms_fermi_velocity_1e5_m_per_s": 2.96, "resistivity_times_mean_free_path_1e-16_ohm_m2": 17.2, "lowest_plasma_frequency_eV": 2.81, "highest_plasma_frequency_eV": 3.76, "resistivity_times_mean_free_path_along_best_axis_1e-16_ohm_m2": 14.0, "resistivity_times_mean_free_path_along_worst_axis_1e-16_ohm_m2": 19.3}, "structure": {"cell": {"a": 4.091, "c": 5.48}, "sites": [["Ce", "1a", 0, 0, 0], ["Pt", "1b", 0.5, 0.5, 0.1402], ["Pt", "2c", 0.5, 0, 0.4946], ["Si", "1b", 0.5, 0.5, 0.7203]], "relaxed_in": "r²SCAN", "starting_structure": "a calculated one from the Materials Project"}, "ground_state": {"method": "r²SCAN", "program": "dft", "energy_above_hull_meV_per_atom": 0, "magnetic_order": "antiferromagnetic", "kind_of_order_is_decided_in_this_method": false}, "notes_on_the_results": {"notes": ["The plasma frequency is 2.81 eV in the ab plane and 3.76 along c, with a root mean square of 3.16. On their own k-mesh, these sums have 0.80 states per eV and atom at the Fermi level.", "The resistivity times λ is 19.3 × 10⁻¹⁶ Ω m² in the ab plane and 14.0 along c, with a harmonic mean of 17.2.", "The remaining notes are on the crystal's structure and ground state.", "The magnetic order is undecided, since the lowest states are too close to rank with confidence."]}, "run_times": {"this_property": ["r²SCAN single point with band energies, 17 runs (20 atoms, 288 k-points, spin-polarised): from 65 s (bands at 40 k-points) to 4.8 min (bands at 243 k-points) on 16 vCPUs (Intel Xeon), summing to 54 min.", "BoltzTraP2, band interpolation and Boltzmann transport, 5 runs (20 atoms, 32 bands): from 6 s (40 irreducible k-points) to 13 s (972 irreducible k-points) on 4 vCPUs (AMD EPYC), summing to 45 s.", "Together these used 14 vCPU-hours."]}}